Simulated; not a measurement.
{"formula": "Zr4GaC2", "space_group": "Cmcm", "property": "orbital make-up of the electronic states", "method": {"name": "r²SCAN, with Löwdin's projections of the states", "program": "our DFT code", "known_error": "In our tests on 61 crystals, our DFT code and VASP agreed within 0.05 eV on a centre and 1 point on a share nine times in ten, but another choice of orbitals often changes a share by 10 to 60% of itself, and typically moves a centre by 0.1 eV, or by 0.3 for an early metal's d and 0.7 for a metal's p."}, "notes": ["Our DFT code projects the states on free atoms' orbitals, made orthogonal by Löwdin's method, and our own script averages over energy, so counts and shares are approximate.", "A shell's centre is the mean energy of the middle 80% of its filled states, over all its element's atoms, and its marks are the means around their 10% and 90% points. Its count includes its share of the bonds, so a formally empty shell has one too.", "Energies are from the Fermi level, and states are counted down to −17 eV. A shell may have gaps between its marks, so its centre is a mean and needn't be a level. Weight in a distant band can pull a mark far out, and the centre too.", "Densities of states are of both spins, and are converged to about 5%, except beside narrow peaks and in dips. Those at the Fermi level are averaged over about 0.1 eV, so beside a steep edge they take in its tail.", "The rest of the states lies in shells that aren't named, such as most elements' outer s, or in no orbital, as between the atoms. Most metals' empty p shells aren't projected on, so their neighbours' counts and shares take in part of that weight."], "values": {"filled_shells": {"Zr 4d": {"electrons_per_atom": 2.9, "centre_eV": -2.23, "lower_mark_eV": null, "upper_mark_eV": -0.4}, "Ga 4s": {"electrons_per_atom": 1.2, "centre_eV": -6.53, "lower_mark_eV": -7.3, "upper_mark_eV": -3.9}, "Ga 4p": {"electrons_per_atom": 2.5, "centre_eV": -1.9, "lower_mark_eV": -4.3, "upper_mark_eV": -0.9}, "C 2p": {"electrons_per_atom": 3.3, "centre_eV": -2.87, "lower_mark_eV": -4.2, "upper_mark_eV": -1.8}}, "states_at_the_fermi_level_per_eV_per_atom": 0.47, "mean_states_per_eV_per_atom_in_ranges_from_the_fermi_level": {"−1.5 to 0 eV": 0.56, "−0.3 to 0 eV": 0.5, "0 to 0.3 eV": 0.43, "0 to 1.5 eV": 0.4}, "shares_at_the_fermi_level_percent": {"Zr 4d": 80, "C 2p": 7, "Ga 4p": 6, "the rest": 6}, "states_at_the_fermi_level_per_eV_per_atom_of_its_element": {"Zr 4d": 0.65, "Ga 4s": 0.011, "Ga 4p": 0.2, "C 2p": 0.12}}, "structure": {"cell": {"a": 3.424, "b": 11.355, "c": 11.876}, "sites": [["Zr", "4a", 0, 0, 0], ["Zr", "4c", 0, 0.4239, 0.25], ["Zr", "8f", 0, 0.2621, 0.6068], ["Ga", "4c", 0, 0.1102, 0.25], ["C", "8f", 0, 0.3637, 0.0601]], "relaxed_in": "r²SCAN", "starting_structure": "a calculated one from the Alexandria database"}, "ground_state": {"method": "r²SCAN", "program": "our DFT code", "energy_above_hull_meV_per_atom": 30, "magnetic_order": "none"}, "notes_on_the_results": {"notes": ["Part of Zr 4d lies far down, among the s bands, which pull its lower mark down to −6.8 eV, so that isn't given as a value.", "Within 1.5 eV of the Fermi level the density of states, per eV and atom and averaged over about 0.1 eV, is highest (0.96) at the lower end of that range. Within 1.5 eV of the Fermi level it is lowest (0.32) at +0.75 eV."]}, "run_times": {"this_property": ["Our DFT code, r²SCAN single point with density of states (14 atoms, 363 k-points, 2,400-point k-mesh for the density of states): 41 s on 16 vCPUs (AMD EPYC)."]}}